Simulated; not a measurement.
{"formula": "ScZr2", "space_group": "Cmcm", "property": "phonon spectrum", "method": {"name": "harmonic phonons by finite displacements in r²SCAN", "program": "The DFT code for the forces and phonopy 4.13 for the interpolation, with our own scripts for the force constants and sums", "known_error": "In our tests on crystals that r²SCAN makes metals without moments, the entropy at 298 K was typically 2% from the measured one and at worst 13% too low (13 crystals), the highest optical frequency at Γ, without any longitudinal shift, typically 4% and at worst 14% (14), and the zone's boundary wasn't tested."}, "notes": ["The force constants are from frozen waves at 8 distinct wavevectors, on a superlattice that is at least 11 Å across.", "The electrons are smeared by 0.15 eV, which weakens any anomaly that comes from the Fermi surface.", "The sums over the modes are given whether or not the crystal survives to each temperature, and leave out anharmonicity, thermal expansion and the electrons' part.", "The k-points can move a metal's low modes far: in our tests a denser mesh raised one by half in one metal, and made a large imaginary one real in another.", "An instability that the Fermi surface causes between the calculated wavevectors could be missed, as could a weak one to a uniform strain.", "The Debye temperature is that of a Debye spectrum with the same mean frequency, and can lie far from the usual one, which rests on the sound waves.", "The dispersion's lines are in the reciprocal axes of the conventional cell, and run from Γ up to the wave that doubles the primitive cell. A point with * is interpolated, which is least sure for the lowest branches, and can make a real mode imaginary.", "Wavevectors q are in the reciprocal axes of the conventional cell."], "structure": {"cell": {"a": 9.845, "b": 5.637, "c": 5.123}, "sites": [["Sc", "4c", 0, 0.1702, 0.25], ["Zr", "8g", 0.1685, 0.6657, 0.25]], "relaxed_in": "r²SCAN", "starting_structure": "a calculated one from the Open Quantum Materials Database"}, "values": {"has_imaginary_modes": false, "highest_frequency_cm-1": 227, "optical_frequencies_at_gamma_cm-1": [99, 100, 126, 135, 136, 137, 140, 141, 143, 150, 185, 188, 192, 206, 212], "frequencies_at_zone_boundary_cm-1": {"q = (0, 0, 1/2)": [73, 73, 76, 76, 93, 93, 93, 93, 151, 151, 186, 186, 193, 193, 210, 210, 227, 227], "q = (1/2, 1/2, 0)": [80, 86, 96, 98, 103, 103, 120, 132, 152, 152, 156, 157, 160, 182, 185, 189, 197, 212], "q = (1, 0, 0)": [81, 89, 92, 102, 102, 104, 107, 136, 145, 154, 159, 160, 167, 176, 192, 196, 198, 202], "q = (1, 0, 1/2)": [96, 96, 105, 105, 135, 135, 137, 137, 153, 153, 154, 154, 179, 179, 200, 200, 213, 213], "q = (1/2, 1/2, 1/2)": [104, 104, 108, 108, 128, 128, 141, 141, 148, 148, 159, 159, 179, 179, 199, 199, 217, 217]}, "dispersion_cm-1": {"(ζ, 0, 0)": {"ζ = 0": [0, 0, 0, 99, 100, 126, 135, 136, 137, 140, 141, 143, 150, 185, 188, 192, 206, 212], "ζ = 1/4*": [24, 30, 44, 105, 105, 120, 128, 130, 133, 139, 146, 148, 155, 187, 187, 189, 205, 211], "ζ = 1/2*": [47, 58, 80, 109, 110, 114, 118, 130, 132, 142, 145, 154, 162, 182, 191, 191, 202, 209], "ζ = 3/4*": [68, 80, 99, 100, 104, 105, 119, 131, 144, 144, 154, 159, 166, 177, 195, 196, 196, 205], "ζ = 1": [81, 89, 92, 102, 102, 104, 107, 136, 145, 154, 159, 160, 167, 176, 192, 196, 198, 202]}, "(0, ζ, 0)": {"ζ = 0": [0, 0, 0, 99, 100, 126, 135, 136, 137, 140, 141, 143, 150, 185, 188, 192, 206, 212], "ζ = 1/4*": [41, 44, 79, 111, 114, 118, 120, 127, 134, 138, 149, 153, 154, 186, 190, 192, 203, 211], "ζ = 1/2*": [75, 77, 98, 99, 101, 102, 130, 139, 145, 152, 155, 158, 161, 181, 186, 197, 197, 211], "ζ = 3/4*": [86, 89, 90, 91, 97, 97, 133, 147, 148, 149, 155, 158, 164, 182, 187, 197, 197, 207], "ζ = 1": [81, 89, 92, 102, 102, 104, 107, 136, 145, 154, 159, 160, 167, 176, 192, 196, 198, 202]}, "(0, 0, ζ)": {"ζ = 0": [0, 0, 0, 99, 100, 126, 135, 136, 137, 140, 141, 143, 150, 185, 188, 192, 206, 212], "ζ = 1/8*": [18, 19, 44, 99, 99, 119, 125, 127, 128, 146, 154, 158, 168, 185, 190, 199, 206, 213], "ζ = 1/4*": [39, 40, 81, 94, 95, 107, 110, 116, 117, 163, 169, 177, 186, 188, 197, 207, 211, 218], "ζ = 3/8*": [60, 61, 83, 84, 95, 96, 101, 106, 123, 167, 180, 187, 190, 193, 206, 209, 222, 225], "ζ = 1/2": [73, 73, 76, 76, 93, 93, 93, 93, 151, 151, 186, 186, 193, 193, 210, 210, 227, 227]}}, "density_of_states": {"bin_width_cm-1": 20, "percent_of_modes": [0, 0, 1, 3, 12, 15, 13, 15, 12, 14, 12, 1]}, "mean_frequency_cm-1": 146, "mean_frequency_by_element_cm-1": {"Sc": 174, "Zr": 133}, "debye_temperature_of_the_mean_frequency_K": 281, "widest_gap_cm-1": 0, "zero_point_energy_meV_per_atom": 27.2, "vibrational_free_energy_meV_per_atom": {"50 K": 27, "100 K": 23, "200 K": 3, "298 K": -29, "600 K": -170, "1000 K": -416}, "vibrational_entropy_J_per_K_mol_atoms": {"50 K": 3.2, "100 K": 12.0, "200 K": 26.2, "298 K": 35.5, "600 K": 52.5, "1000 K": 65.1}, "isochoric_heat_capacity_J_per_K_mol_atoms": {"50 K": 7.8, "100 K": 17.4, "200 K": 22.6, "298 K": 23.9, "600 K": 24.7, "1000 K": 24.8}, "isochoric_specific_heat_at_298_K_J_per_g_K": 0.315, "mean_on_site_force_constant_N_per_m": {"Sc": 84, "Zr": 102}, "rms_displacement_along_one_axis_at_298_K_Å": {"Sc": 0.089, "Zr": 0.081}, "rms_displacement_along_one_axis_at_0_K_Å": {"Sc": 0.049, "Zr": 0.039}, "rms_displacement_by_axis_at_298_K_Å": {"Sc": {"a": 0.09, "b": 0.085, "c": 0.091}, "Zr": {"a": 0.082, "b": 0.082, "c": 0.08}}}, "ground_state": {"method": "r²SCAN", "program": "dft", "energy_above_hull_meV_per_atom": 8, "magnetic_order": "none"}, "notes_on_the_results": {"notes": ["The zone's boundary is listed only where a wave doubles the cell. The softest mode there has 100% of its kinetic energy on Zr. Zr moves furthest.", "The spectrum has no gap wider than 6 cm⁻¹."]}, "run_times": {"this_property": ["r²SCAN single point (6 atoms, 720 k-points): 44 s on 4 vCPUs (Intel Xeon).", "r²SCAN single point, 36 runs: from 30 s (6 atoms, 720 k-points) to 3.2 min (24 atoms, 180 k-points) on 16 vCPUs (Intel Xeon), summing to 47 min.", "phonopy, phonon spectrum and thermal properties from given force constants (6 atoms): 2 s on 4 vCPUs (AMD EPYC).", "phonopy, phonon density of states from given force constants (6 atoms): 1 s on 4 vCPUs (AMD EPYC).", "phonopy, phonon dispersion from given force constants (6 atoms): 2 s on 4 vCPUs (AMD EPYC).", "Together these used 12 vCPU-hours."]}}